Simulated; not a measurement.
{"formula": "SrPd2InSn", "space_group": "P4/nmm", "property": "optical response and colour of a metal", "method": {"name": "r²SCAN", "program": "dft", "known_error": "In our tests on 21 metals, its reflectance near 633 nm missed the measured one by 4 percentage points in the median, but by 19 to 28 in copper, TiN and AuAl₂, and in an earlier test by 38 in VN."}, "notes": ["The spectrum is that of independent particles, without local fields or spin–orbit coupling. The free electrons' damping isn't calculated, but taken as 0.1 eV. The transitions between bands are smeared by 0.1 eV, and their lifetimes, which would smooth peaks and dips, are left out.", "A reflectance is a flat surface's at normal incidence, and the colour is that of its mirror reflection in daylight. They and ε are means over polarisations. The film is free-standing and has that mean ε, and the sunlight is AM1.5G. The sphere is far smaller than the wavelength, and a value for a range is a mean over photon energy.", "The lowest plasmon is taken as the first energy at which ε₁ rises through zero with an ε₂ under 2, or under 5 if that zero is sharp. The strongest peak of energy loss can lie far higher. Over 8 eV ε₁ often grazes zero, so the plasmon can be many eV wide, and another zero could have counted. Its energy hasn't been tested against measurement."], "structure": {"origin_choice": 2, "cell": {"a": 4.642, "c": 10.826}, "sites": [["Sr", "2c", 0.25, 0.25, 0.241], ["Pd", "2a", 0.75, 0.25, 0], ["Pd", "2c", 0.25, 0.25, 0.6345], ["In", "2b", 0.75, 0.25, 0.5], ["Sn", "2c", 0.25, 0.25, 0.8785]], "relaxed_in": "r²SCAN", "starting_structure": "a calculated one from the Open Quantum Materials Database"}, "values": {"unscreened_plasma_energy_of_free_electrons_eV": 5.04, "least_unscreened_plasma_energy_over_polarisations_eV": 4.4, "polarisation_of_plasmon_and_onset": "across c", "lowest_plasmon_eV": 11.08, "interband_onset_eV": null, "reflectance_percent": {"450 nm": 42, "550 nm": 68, "633 nm": 71, "650 nm": 73}, "permittivity_at_633_nm": {"ε1": -9.9, "ε2": 7.6}, "interband_ε2": {"0.5 eV": 78, "0.75 eV": 46, "1 eV": 26, "1.25 eV": 21, "1.5 eV": 14, "2 eV": 7.1, "3 eV": 5.9, "5 eV": 5.4}, "plasmonic_quality_−ε1/ε2_at_633_nm": 1.3, "colour_CIELAB": {"L*": 85, "a*": -6, "b*": 20, "C*": 21}, "sunlight_absorbed_by_an_opaque_piece_percent": 30, "daylight_through_a_10_nm_film_percent": 47, "width_of_hyperbolic_range_eV": 0.0, "absorption_of_a_small_sphere_in_water_um2_per_um3": {"400 to 700 nm": 38, "700 to 1350 nm": 4.3}, "mean_interband_ε2_from_800_to_2500_nm": 33}, "ground_state": {"method": "r²SCAN", "program": "dft", "energy_above_hull_meV_per_atom": 1, "magnetic_order": "none"}, "notes_on_the_results": {"notes": ["The free electrons' plasma energy is 5.04 eV (5.3 across c and 4.4 along c). The plasmon is given for light polarised across c, where the crystal conducts best. That polarisation's ε₁ first rises through zero at 3.85 eV, but with an ε₂ of 4.5 that is too damped to count as a plasmon. With such a loss a zero counts only if its width is under a fifth of its energy, and this one's width is 1.91 eV. The lowest zero that is sharp, or has little loss, is the plasmon at 11.08 eV.", "Up to 8 eV, the mean ε₂ of the transitions between bands has local peaks of 5.9 at 3.0 eV and 5.8 at 4.6 eV. For light polarised across c, the ε₂ of the transitions between bands is already over 1 at 0.3 eV, the lowest energy that is looked at, so no onset is given. A clear window, in which it stays under 1 just above the plasmon, is looked for only where the plasmon lies under 5 eV.", "At 633 nm, by axis, ε is −8.2 + 8.4i across c and −13 + 5.9i along c. Depending on the polarisation, it reflects 66% across c and 82% along c, a contrast of 16 points.", "Between 0.5 and 5 eV, a small sphere of it in water absorbs with its most prominent peak at 2.60 eV, where its cross-section for each volume is 72 μm² per μm³ and ε is −3.4 + 2.3i for the polarisation that absorbs most. The sphere's plasmon needs ε₁ near −3.5 and a small ε₂.", "From 6.42 eV to 7.04 eV, ε₁ is negative for one polarisation and positive for another, and that is the widest of several such stretches. But to count as hyperbolic it has to be larger in size than ε₂ in both, and no such range is 0.05 eV wide. Within that stretch it comes nearest at 6.88 eV, where ε is −0.18 + 3.4i across c and 0.19 + 3.4i along c."]}, "run_times": {"this_property": ["r²SCAN single point with independent-particle optics (10 atoms, 256 k-points, 128-point k-mesh for the optics, 174 bands, k·p interpolation between the k-points): 2.4 min on 4 vCPUs (AMD EPYC)."]}}